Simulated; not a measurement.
{"formula": "C13H11ClO4", "space_group": "P-1", "property": "band gap", "method": {"name": "HSE06, without phonons or spin–orbit coupling, but for the values that name the coupling", "program": "dft", "known_error": ""}, "notes": ["Coordinates of k are in the reciprocal axes of the conventional cell."], "values": {"band_gap_eV": 3.19, "gap_type": "indirect", "valence_top_at": "zone-boundary point k = (−0.5, 0.5, 0.5)", "conduction_bottom_at": "zone-boundary point k = (0, 0.5, 0)", "least_direct_gap_eV": 3.52, "least_direct_gap_at": "zone-boundary point k = (0, 0.5, 0)", "band_gap_with_spin_orbit_eV": 3.19}, "structure": {"cell": {"a": 3.948, "b": 10.6, "c": 13.647, "alpha": 96.12, "beta": 93.31, "gamma": 98.14}, "sites": [["C", "2i", 0.013, 0.1788, 0.1849], ["C", "2i", 0.0287, 0.7175, 0.9614], ["C", "2i", 0.0173, 0.7732, 0.2296], ["C", "2i", 0.0632, 0.1805, 0.0858], ["C", "2i", 0.0923, 0.7923, 0.4879], ["C", "2i", 0.0861, 0.8178, 0.5983], ["C", "2i", 0.1216, 0.8015, 0.1302], ["C", "2i", 0.13, 0.7231, 0.7616], ["C", "2i", 0.1684, 0.6188, 0.9122], ["C", "2i", 0.1882, 0.7165, 0.658], ["C", "2i", 0.2192, 0.6232, 0.8128], ["C", "2i", 0.3269, 0.6162, 0.6147], ["C", "2i", 0.4284, 0.5178, 0.6699], ["H", "2i", 0.004, 0.8714, 0.454], ["H", "2i", 0.0804, 0.2958, 0.5397], ["H", "2i", 0.065, 0.8611, 0.2802], ["H", "2i", 0.0875, 0.1, 0.2212], ["H", "2i", 0.1639, 0.1603, 0.3817], ["H", "2i", 0.1797, 0.106, 0.0459], ["H", "2i", 0.1694, 0.7036, 0.2567], ["H", "2i", 0.2509, 0.2694, 0.7732], ["H", "2i", 0.2391, 0.5401, 0.9493], ["H", "2i", 0.3477, 0.7821, 0.465], ["H", "2i", 0.3689, 0.6052, 0.5367], ["O", "2i", 0.0384, 0.2931, 0.9413], ["O", "2i", 0.3245, 0.8899, 0.1115], ["O", "2i", 0.365, 0.5254, 0.7681], ["O", "2i", 0.4312, 0.5714, 0.3623], ["Cl", "2i", 0.3685, 0.9691, 0.6413]], "relaxed_in": "r²SCAN+rVV10", "starting_structure": "a measured one from the Crystallography Open Database"}, "ground_state": {"method": "r²SCAN+rVV10", "program": "dft", "energy_above_hull_meV_per_atom": 222, "band_gap_eV": 2.49, "magnetic_order": "none"}, "notes_on_the_results": {"notes": ["Spin–orbit coupling doesn't change the gap in r²SCAN on this structure, and so is taken not to change HSE06's.", "The remaining notes are on the crystal's structure and ground state.", "Its volume ends 6% smaller than in the measured structure from which it began. The calculation leaves out thermal and zero-point expansion."]}, "run_times": {"this_property": ["HSE06 single point with band energies (58 atoms, 20 k-points, bands at 4 k-points): 62 s on 32 vCPUs (Intel Xeon).", "r²SCAN single point, 2 runs (58 atoms): 15 s (20 k-points) and 47 s (80 k-points) on 16 vCPUs (Intel Xeon).", "r²SCAN single point with band energies, 2 runs (58 atoms, 20 k-points): 12 s (bands at 29 k-points) and 43 s (bands at 72 k-points) on 16 vCPUs (Intel Xeon).", "r²SCAN+SOC single point with band energies (58 atoms, 20 k-points, with a search for the band edges over many further k-points): 29 s on 16 vCPUs (Intel Xeon).", "Together these used 72 vCPU-minutes.", "Of these, the runs added for a study of the band edges with spin–orbit coupling (methods run: r²SCAN, r²SCAN+SOC) used 39 vCPU-minutes.", "A calculation may also rest on runs that weren't added for it."]}}